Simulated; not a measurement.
{"formula": "Ni3Zn2B", "space_group": "C2/m", "property": "orbital make-up of the electronic states", "method": {"name": "r²SCAN, with Löwdin's projections of the states", "program": "our DFT code", "known_error": "In our tests on 61 crystals, our DFT code and VASP agreed within 0.05 eV on a centre and 1 point on a share nine times in ten, but another choice of orbitals often changes a share by 10 to 60% of itself, and typically moves a centre by 0.1 eV, or by 0.3 for an early metal's d and 0.7 for a metal's p."}, "notes": ["Our DFT code projects the states on free atoms' orbitals, made orthogonal by Löwdin's method, and our own script averages over energy, so counts and shares are approximate.", "A shell's centre is the mean energy of the middle 80% of its filled states, over all its element's atoms, and its marks are the means around their 10% and 90% points. Its count includes its share of the bonds, so a formally empty shell has one too.", "In our tests against measurement (in arXiv:1505.05245 and arXiv:2007.11150), r²SCAN put the d states of Zn and Cd 1.6 to 3.2 eV too high.", "Energies are from the Fermi level, and states are counted down to −12 eV, or −17 for Zn 3d and B 2p. A shell may have gaps between its marks, so its centre is a mean and needn't be a level. Weight in a distant band can pull a mark far out, and the centre too.", "Densities of states are of both spins, and are converged to about 5%, except beside narrow peaks and in dips. Those at the Fermi level are averaged over about 0.1 eV, so beside a steep edge they take in its tail.", "The rest of the states lies in shells that aren't named, such as most elements' outer s, or in no orbital, as between the atoms. Most metals' empty p shells aren't projected on, so their neighbours' counts and shares take in part of that weight."], "values": {"filled_shells": {"Ni 3d": {"electrons_per_atom": 8.9, "centre_eV": -2.26, "lower_mark_eV": -4.4, "upper_mark_eV": -1.0}, "Zn 3d": {"electrons_per_atom": 10.0, "centre_eV": -7.65, "lower_mark_eV": -8.2, "upper_mark_eV": -6.9}, "B 2p": {"electrons_per_atom": 2.8, "centre_eV": -4.97, "lower_mark_eV": -8.3, "upper_mark_eV": -1.7}}, "states_at_the_fermi_level_per_eV_per_atom": 0.42, "mean_states_per_eV_per_atom_in_ranges_from_the_fermi_level": {"−1.5 to 0 eV": 0.95, "−0.3 to 0 eV": 0.38, "0 to 0.3 eV": 0.41, "0 to 1.5 eV": 0.29}, "shares_at_the_fermi_level_percent": {"Ni 3d": 62, "B 2p": 10, "Zn 3d": 1, "the rest": 27}, "states_at_the_fermi_level_per_eV_per_atom_of_its_element": {"Ni 3d": 0.52, "Zn 3d": 0.009, "B 2p": 0.25}}, "structure": {"cell": {"a": 16.756, "b": 2.606, "c": 6.128, "beta": 111.31}, "sites": [["Ni", "4i", 0.0793, 0, 0.1092], ["Ni", "4i", 0.1164, 0, 0.5608], ["Ni", "4i", 0.2402, 0, 0.32], ["Zn", "4i", 0.3247, 0, 0.0576], ["Zn", "4i", 0.4877, 0, 0.2797], ["B", "4i", 0.3468, 0, 0.6413]], "relaxed_in": "r²SCAN", "starting_structure": "a calculated one from the Open Quantum Materials Database"}, "ground_state": {"method": "r²SCAN", "program": "our DFT code", "energy_above_hull_meV_per_atom": 0, "magnetic_order": "none"}, "notes_on_the_results": {"notes": ["Within 1.5 eV of the Fermi level the density of states, per eV and atom and averaged over about 0.1 eV, is highest (2.19) at −1.40 eV. Within 1.5 eV of the Fermi level it is lowest (0.20) at the upper end of that range."]}, "run_times": {"this_property": ["Our DFT code, r²SCAN single point with density of states (12 atoms, 1,176 k-points, 7,500-point k-mesh for the density of states): 1.9 min on 16 vCPUs (AMD EPYC)."]}}